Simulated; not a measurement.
{"formula": "Y2CoCu", "space_group": "Amm2", "property": "magnetic moments under pressure", "method": {"name": "r²SCAN, from cells of slightly less and more volume with the shape and atoms relaxed, at 0 K", "program": "dft", "known_error": "In our tests of r²SCAN on three strongly magnetic metals, the net moment's fall with pressure was within 12% of the measured one in two of them, but three times too small in YFe₂, and in 29 crystals whose d ln m/d ln V was 1 or more, another meta-GGA found no magnetic order in half, and typically differed by a factor of two in the rest."}, "notes": ["The remaining notes are on the crystal's structure and ground state.", "r²SCAN puts the magnetic metals Cr, Fe and Co too low in energy beside many of their compounds, so one that has been made can seem unstable, most of all where that element is among its competing phases.", "r²SCAN can give a metal moments that are too large, or that the real one lacks, and can choose the wrong order."], "caution": "The crystal's structure or ground state is in some doubt; see the notes after the results.", "values": {"log_moment_slope_with_log_volume": 1.6, "hydrostatic_bulk_modulus_GPa": 66.2}, "structure": {"cell": {"a": 4.377, "b": 3.742, "c": 10.253}, "sites": [["Y", "2a", 0, 0, 0], ["Y", "2b", 0.5, 0, 0.2813], ["Co", "2a", 0, 0, 0.7096], ["Cu", "2b", 0.5, 0, 0.5742]], "relaxed_in": "r²SCAN", "starting_structure": "a calculated one from the Alexandria database"}, "ground_state": {"method": "r²SCAN", "program": "dft", "energy_above_hull_meV_per_atom": 54, "magnetic_order": "ferromagnetic", "kind_of_order_is_decided_in_this_method": false}, "notes_on_the_results": {"notes": ["With 2% less and more volume (steps of 0.02 in ln V), and the shape and atoms relaxed, in the same magnetic order, the pressure changes by +1.38 and −1.27 GPa, which is a bulk modulus of 66.2 GPa. Each 1% of volume changes a by 0.16%, b by 0.42% and c by 0.41%.", "The integral of the spin density's size, which is 0.59 μB per atom, changes by −3.29% when squeezed and by +3.12% when stretched, so d ln m/d ln V is 1.60. The net moment changes by −0.014 and +0.014 μB per formula unit.", "The remaining notes are on the crystal's structure and ground state.", "The magnetic order is undecided, since the lowest states are too close to rank with confidence."]}, "run_times": {"this_property": ["r²SCAN relaxation in a fixed cell, 8 runs (4 atoms, 2,808 k-points, spin-polarised): from 41 s (1 step) to 2.0 min (2 steps) on 16 vCPUs (Intel Xeon), summing to 11 min."]}}